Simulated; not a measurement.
{"formula": "Cs2NaSmCl6", "space_group": "Fm-3m", "property": "lattice thermal conductivity", "of": {"temperature_K": 300}, "method": {"name": "the phonons' Boltzmann equation by relaxation times, with three-phonon and isotope scattering, and wave-like tunnelling between branches, on forces from r²SCAN+rVV10", "program": "Our DFT code and phono3py 4.13, with our own scripts for the force constants", "known_error": "In our tests near 300 K, some in PBEsol, crystals that were too anharmonic for this method or had imaginary modes came out at 0.3 to 4 times the measured value."}, "notes": ["The crystal is taken as perfectly ordered, and any mixing of its elements on one kind of site, as in a solid solution, would usually lower the conductivity, and greatly if their masses differ widely.", "The 4f levels that are held in the core, which scatter phonons in a real crystal, are left out.", "Our tests of these vibrations against measurement had no crystal with a partly filled 4f shell in the core.", "The remaining notes are on the crystal's structure and ground state.", "Sm is calculated as trivalent, with its 4f electrons held in the core, so their moment and levels are left out. Its PAW file is pslibrary's, regenerated with an added f projector that was set by agreement with VASP.", "Sm's empty 4f level may really lie below the conduction band, and narrow the gap.", "The gap in r²SCAN+rVV10 is usually too narrow, unless a real 4f level lies inside it."], "caution": "Some of these results are doubtful; see the notes after them.", "structure": {"cell": {"a": 10.742}, "sites": [["Cs", "8c", 0.25, 0.25, 0.25], ["Na", "4a", 0, 0, 0], ["Sm", "4b", 0.5, 0.5, 0.5], ["Cl", "24e", 0.2511, 0, 0]], "relaxed_in": "r²SCAN+rVV10", "starting_structure": "a calculated one from the Materials Project"}, "values": {"conductivity_W_per_m_K": null}, "ground_state": {"method": "r²SCAN+rVV10", "program": "our DFT code", "energy_above_hull_meV_per_atom": 0, "magnetic_order_without_4f_moments": "none"}, "notes_on_the_results": {"notes": ["The conductivity isn't settled, since the fitted force constants give imaginary phonons, among them one of 12i cm⁻¹ at Γ, with 100% of its kinetic energy on Cl, so the crystal may be unstable at 0 K in this method, though the error from the fit or the k-points can be as large in a soft mode.", "With the imaginary modes simply left out, phono3py gives 0.29 W/(m K) at 300 K, as a mean over directions. That is by relaxation times and tunnelling, and without four-phonon scattering. It may be far off, and counts as no value. In our test in DFT, five real crystals with modes of up to 110i cm⁻¹ came out at 0.3 to 1.9 times their measured conductivities.", "Its harmonic spectrum, by frozen waves, leaves it unsettled whether any mode is imaginary. The lowest came out at 10i cm⁻¹ at Γ."]}, "run_times": {"this_property": ["Drawing of randomly displaced supercells: 1 s on 4 vCPUs (AMD EPYC).", "Our DFT code, r²SCAN+rVV10 single point, 38 runs: from 13 s (40 atoms, 2 k-points) to 37 s (50 atoms, 2 k-points) on 4 vCPUs (AMD EPYC), summing to 13 min.", "Our DFT code, r²SCAN+rVV10 single point, 18 runs: from 7 s (40 atoms, 4 k-points) to 19 s (50 atoms, 2×2×2 k-mesh) on 16 vCPUs (AMD EPYC), summing to 3.9 min.", "Our DFT code, r²SCAN DFPT permittivity and Born charges with their ground state (10 atoms, 3×3×3 k-mesh, 4×4×4 k-mesh for the field's response in a reduced basis, 8×8×8 k-mesh for the sum of the electric susceptibility): 2.6 min on 4 vCPUs (AMD EPYC).", "phono3py, harmonic phonons, after a fit of force constants to given forces (10 atoms, 729 q-points): 11 s on 16 vCPUs (Intel Xeon).", "phono3py, phonon Boltzmann transport by relaxation times with three-phonon scattering, after a fit of force constants to given forces (10 atoms, 729 q-points): 19 s on 16 vCPUs (Intel Xeon).", "Together these used 2.2 vCPU-hours."]}}